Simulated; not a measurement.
{"formula": "Tl3BiPu2Te6", "space_group": "C2/m", "property": "orbital make-up of the electronic states", "method": {"name": "r²SCAN+rVV10, with Löwdin's projections of the states", "program": "our DFT code", "known_error": "In our tests on 61 crystals, our DFT code and VASP agreed within 0.05 eV on a centre and 1 point on a share nine times in ten, but another choice of orbitals often changes a share by 10 to 60% of itself, and typically moves a centre by 0.1 eV, or by 0.3 for an early metal's d and 0.7 for a metal's p."}, "notes": ["Our DFT code projects the states on free atoms' orbitals, made orthogonal by Löwdin's method, and our own script averages over energy, so counts and shares are approximate.", "A shell's centre is the mean energy of the middle 80% of its filled states, over all its element's atoms, and its marks are the means around their 10% and 90% points. Its count includes its share of the bonds, so a formally empty shell has one too.", "In reality the 5f states of Pu are much changed by spin–orbit coupling and by correlation, which are left out, so their figures are only a rough guide.", "The shares of the highest filled and the lowest empty state are means over any states that are degenerate with them. Those within 0.3 eV can differ, since a flatter band nearby can outweigh that state.", "The rest of the states lies in shells that aren't named, such as most elements' outer s, or in no orbital, as between the atoms. Most metals' empty p shells aren't projected on, so their neighbours' counts and shares take in part of that weight.", "The d shell of Pu is wide enough to take in part of the neighbours' states, so its weight in the filled states can be too high.", "These states are calculated without spin–orbit coupling, which would split Bi 6p, Te 5p and Tl 6p, and could mix or swap the make-up of the band edges.", "The remaining notes are on the crystal's structure and ground state.", "A partly filled 5f shell has several states in r²SCAN, and a calculation can end in one that is up to 0.1 eV per atom above the lowest, with another gap and another ranking of the magnetic orders.", "The ground state's band edges weren't searched for again with spin–orbit coupling, so its gap with that may be too wide. The ground state's two gaps alone don't show whether spin–orbit coupling has inverted the bands.", "With moments on an open 5f shell, the gap in r²SCAN+rVV10 was typically one to two thirds of HSE06's in our tests, both without spin–orbit coupling, which may narrow them.", "With spin–orbit coupling a gap in r²SCAN+rVV10 is usually too narrow, unless the bands are inverted, so it needn't be nearer the real one than the gap without.", "r²SCAN+rVV10 can choose the wrong magnetic order, or give one to a crystal that really has none."], "caution": "The crystal's structure or ground state is in some doubt; see the notes after the results.", "values": {"filled_shells": {"Tl 6s": {"electrons_per_atom": 1.9, "centre_eV": -4.84, "lower_mark_eV": -5.9, "upper_mark_eV": -1.0}, "Tl 6p": {"electrons_per_atom": 1.1, "centre_eV": null, "lower_mark_eV": null, "upper_mark_eV": -1.4}, "Bi 6s": {"electrons_per_atom": 2.0, "centre_eV": -10.85, "lower_mark_eV": -12.4, "upper_mark_eV": -4.5}, "Bi 6p": {"electrons_per_atom": 2.5, "centre_eV": null, "lower_mark_eV": null, "upper_mark_eV": -2.0}, "Pu 6d": {"electrons_per_atom": 2.1, "centre_eV": null, "lower_mark_eV": null, "upper_mark_eV": -1.1}, "Pu 5f": {"electrons_per_atom": 5.4, "centre_eV": -0.81, "lower_mark_eV": -1.7, "upper_mark_eV": -0.3}, "Te 5s": {"electrons_per_atom": 1.7, "centre_eV": -10.62, "lower_mark_eV": -11.7, "upper_mark_eV": -8.5}, "Te 5p": {"electrons_per_atom": 4.4, "centre_eV": -2.11, "lower_mark_eV": -4.2, "upper_mark_eV": -0.9}}, "shares_within_0.3_eV_of_the_valence_band_top_percent": {"Pu 5f": 63, "Te 5p": 27, "Tl 6s": 4, "Pu 6d": 2, "Tl 6p": 1, "Bi 6p": 1, "the rest": 1}, "shares_within_0.3_eV_of_the_conduction_band_bottom_percent": {"Pu 5f": 86, "Te 5p": 7, "Tl 6p": 2, "Pu 6d": 2, "Bi 6p": 2, "the rest": 1}, "shares_of_the_highest_filled_state_percent": {"Te 5p": 42, "Pu 5f": 39, "Tl 6s": 16, "Te 5s": 2, "Bi 6p": 1}, "shares_of_the_lowest_empty_state_percent": {"Pu 5f": 93, "Tl 6p": 2, "Bi 6p": 2, "Te 5p": 1, "Pu 6d": 1, "the rest": 1}}, "structure": {"cell": {"a": 7.796, "b": 13.731, "c": 8.369, "beta": 108.63}, "sites": [["Tl", "2a", 0, 0, 0], ["Tl", "4g", 0, 0.3313, 0], ["Bi", "2d", 0, 0.5, 0.5], ["Pu", "4h", 0, 0.1661, 0.5], ["Te", "4i", 0.2394, 0, 0.7223], ["Te", "8j", 0.2401, 0.3337, 0.7197]], "relaxed_in": "r²SCAN+rVV10", "starting_structure": "a calculated one from the Alexandria database"}, "ground_state": {"method": "r²SCAN+rVV10", "program": "our DFT code", "energy_above_hull_meV_per_atom": 6, "magnetic_order": "antiferromagnetic"}, "notes_on_the_results": {"notes": ["Part of Tl 6p lies far down, among the s bands, which pull its lower mark down to −10.8 eV, and can pull its centre too, which comes out at −3.75 eV, so neither is given as a value.", "Part of Bi 6p lies far down, among the s bands, which pull its lower mark down to −8.6 eV, and can pull its centre too, which comes out at −3.68 eV, so neither is given as a value.", "Part of Pu 6d lies far down, among the s bands, which pull its lower mark down to −10.8 eV, and can pull its centre too, which comes out at −3.64 eV, so neither is given as a value.", "Energies are from the valence-band top, and states are counted down to −12 eV, or −17 for Tl 6s, Tl 6p, Bi 6s, Bi 6p, Pu 6d, Te 5s and Te 5p. A shell may have gaps between its marks, so its centre is a mean and needn't be a level. Weight in a distant band can pull a mark far out, and the centre too.", "The remaining notes are on the crystal's structure and ground state.", "The ground state's moments on plutonium are the spins alone, without the orbital moments that spin–orbit coupling brings. The real moments on plutonium, and their order, may be quite different, or they may vanish.", "Against the structure on which the magnetic orders were first compared, the lowest one's relaxation strains the crystal by up to 2.4%."]}, "run_times": {"this_property": ["Our DFT code, r²SCAN+rVV10 single point with density of states (24 atoms, 36 k-points, 288-point k-mesh for the density of states, spin-polarised): 11 min on 16 vCPUs (Intel Xeon)."]}}